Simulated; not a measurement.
{"material": "I4/mmm WSi₂(001) on Fm-3m Ir(111)", "family": "joints between two conductors", "design": {"substrate": "Ir", "film": "WSi2", "fit": 1}, "method": "One abrupt interface between two stoichiometric slabs in vacuum, at 0 K, with the film strained to the substrate. Indices are on the axes of each space group's standard setting. Each crystal was relaxed beforehand in r²SCAN+rVV10 in VASP. The learned potential PET-MAD ranked its faces and endings, and with D3 chose the arrangement, and but for magnetic metals and some other magnets set the film's thinning and inner displacements and each slab's far face, which DFT holds as they are. r²SCAN+rVV10 in our DFT code (PAW, 480 eV, dipole correction) relaxed up to 6 Å on each side of the interface, and the same atoms of each slab alone, for up to three pairs of endings. The values are those of the pair with the highest work of separation less the cost of its two cuts, which is the potential's less what the bare slabs gain in DFT.", "check_against_measurements": {"summary": "The works were compared with published values for 30 pairs. The 6 pairs of solid elements, whose values rest on estimated surface energies, were 0.27 J/m² off (root mean square), but the 24 of a metal on a carbide, nitride or boride, mostly measured as liquid drops and then raised by 28% (the median by which the solid metals' calculated surface energies exceed their liquids' measured surface tensions), were 1.3 J/m² too high on average, and their differences hardly beat predicting none (1.15 against 1.26 J/m²). The work functions of 41 faces, nearly all of elements, were 0.31 eV off, and 0.11 eV too low on average. Works between other compounds, and the distance, are unchecked. About a fifth of the library was added after this comparison: most of its magnets, ordered alloys and semimetals, every crystal of over 24 atoms, and those with Pr, Nd or a noble gas.", "properties": {"work of separation": {"bar": "missed, with an error in a change of 1.18 J/m², against a bar of 0.45 and 1.44 for predicting no change", "least_change_taken_as_resolved": "1.45 J/m²"}, "contact potential": {"bar": "missed, with an error in a change of 0.41 eV, against a bar of 0.30 and 0.82 for predicting no change", "least_change_taken_as_resolved": "0.45 eV"}}}, "warnings": ["Nothing tests how far the two crystals would react in time, or whether this interface could be grown. Other faces, endings or oxygen contents can give very different values."], "substrate": {"formula": "Ir", "space_group": "Fm-3m", "lattice_lengths_A": [3.833, 3.833, 3.833], "face": "(111)", "cells_in_the_ending": 1, "outer_planes_before_relaxing": "Ir, Ir at 2.2 Å", "bare_work_function_eV": 5.62}, "film": {"formula": "WSi2", "space_group": "I4/mmm", "lattice_lengths_A": [3.204, 3.204, 7.795], "face": "(001)", "cells_in_the_ending": 1, "outer_planes_before_relaxing": "Si, W at 1.3 Å, Si at 2.6 Å", "on_the_relaxed_bare_face": "each element's outermost atom lies at a depth of 0.0 Å for Si and 1.2 Å for W", "note": "The lattice lengths are the unstrained crystal's, and the bare levels the strained film's.", "bare_work_function_eV": 4.58}, "fit": "3 cells of WSi₂(001) on 5 of Ir(111), with [110] along [1-21], in 31.8 Å² and 57 atoms; the film is strained by +3.6% and −0.3% in the plane and −0.4% along its normal", "values": {"work_of_separation_J_per_m2": 4.88, "shortest_distance_across_A": 2.3, "contact_potential_eV": -1.05}, "standard_errors": {}, "definitions": {"work_of_separation_J_per_m2": "The energy to part the interface into two relaxed slabs, with the film still strained.", "shortest_distance_across_A": "The shortest distance between an atom of the substrate and one of the film.", "contact_potential_eV": "The film's work function less the substrate's, on the bare faces that join."}, "search": ["the learned potential PET-MAD, with D3's dispersion, relaxed 32 placings, and has a work of separation of 4.81 J/m² for this one", "WSi₂ ends, before relaxing and in one cell of its face, in Si, W at 1.3 Å, Si at 2.6 Å"], "other_endings": [], "bonding": "shortest distance across 2.30 Å (Si–Ir, the film's atom first); contacts within 1.17 times their covalent radii and 0.7 Å of both atoms' shortest: Si–Ir 25.2 per nm² at 2.30–2.73 Å", "structure": {"cell_A": [[0.0, 4.694, 0.0], [-6.775, -2.347, 0.0], [0.0, 0.0, 38.4]], "symbols": "Ir Ir Ir Ir Ir Ir Ir Ir Ir Ir Ir Ir Ir Ir Ir Ir Ir Ir Ir Ir Ir Ir Ir Ir Ir Ir Ir Ir Ir Ir Si W Si Si W Si Si W Si Si W Si Si W Si Si W Si Si W Si Si W Si Si W Si", "substrate_atoms": 30, "positions_from_the_learned_potential_A": [[-4.06, 0.78, 7.68], [-5.42, 1.56, 9.85], [-5.42, -0.0, 12.05], [-4.06, 0.79, 14.29], [-5.41, 1.57, 16.46], [-5.46, -0.01, 18.77], [-1.35, 0.78, 7.68], [-2.71, 1.56, 9.85], [-2.71, -0.0, 12.05], [-1.36, 0.79, 14.28], [-2.7, 1.56, 16.49], [-2.71, -0.09, 18.69], [-2.71, 3.13, 7.68], [-4.06, -0.78, 9.85], [-4.07, 2.35, 12.05], [-2.71, 3.13, 14.29], [-4.07, -0.79, 16.47], [-4.08, 2.26, 18.76], [-5.42, -1.57, 7.68], [-6.77, -0.78, 9.85], [0.0, 0.0, 12.05], [-5.42, -1.56, 14.28], [-0.0, 1.6, 16.47], [-6.77, 2.34, 18.61], [-6.77, 0.78, 7.68], [-1.35, 3.91, 9.85], [-1.36, 2.35, 12.05], [-0.0, 3.14, 14.27], [-1.35, 3.91, 16.47], [-1.33, 2.32, 18.9], [-2.39, 1.25, 30.72], [-2.39, 3.6, 29.48], [-2.39, 1.25, 28.22], [-2.39, 3.6, 26.93], [-2.39, 1.26, 25.65], [-2.39, 3.6, 24.36], [-2.38, 1.25, 23.07], [-2.38, 3.61, 21.81], [-2.48, 1.22, 20.59], [-0.13, 3.6, 30.72], [-0.13, 1.26, 29.48], [-0.13, 3.6, 28.22], [-0.13, 1.25, 26.93], [-0.13, 3.6, 25.65], [-0.13, 1.25, 24.35], [-0.13, 3.6, 23.07], [-0.14, 1.24, 21.79], [-0.11, 3.59, 20.6], [-4.65, -1.09, 30.72], [-4.65, 1.26, 29.48], [-4.65, -1.09, 28.22], [-4.65, 1.25, 26.93], [-4.65, -1.09, 25.65], [-4.65, 1.26, 24.37], [-4.65, -1.09, 23.07], [-4.66, 1.26, 21.81], [-4.58, -1.11, 20.6]], "relaxed_positions_A": [[-4.06, 0.78, 7.68], [-5.42, 1.56, 9.85], [-5.42, 0.0, 12.05], [-4.06, 0.79, 14.27], [-5.41, 1.57, 16.44], [-5.41, -0.02, 18.75], [-1.35, 0.78, 7.68], [-2.71, 1.56, 9.85], [-2.71, 0.0, 12.05], [-1.35, 0.79, 14.27], [-2.7, 1.57, 16.48], [-2.69, -0.09, 18.66], [-2.71, 3.13, 7.68], [-4.06, -0.78, 9.85], [-4.07, 2.35, 12.05], [-2.71, 3.13, 14.28], [-4.07, -0.78, 16.47], [-4.07, 2.25, 18.78], [-5.42, -1.57, 7.68], [-6.77, -0.78, 9.85], [0.0, 0.0, 12.05], [-5.42, -1.56, 14.27], [0.0, 1.59, 16.48], [-6.77, 2.32, 18.59], [-6.77, 0.78, 7.68], [-1.35, 3.91, 9.85], [-1.36, 2.35, 12.05], [0.01, 3.14, 14.26], [-1.35, 3.91, 16.45], [-1.32, 2.31, 18.94], [-2.43, 1.26, 30.76], [-2.43, 3.6, 29.52], [-2.43, 1.25, 28.26], [-2.43, 3.6, 26.97], [-2.43, 1.26, 25.69], [-2.44, 3.6, 24.4], [-2.42, 1.25, 23.09], [-2.43, 3.6, 21.83], [-2.51, 1.19, 20.6], [-0.17, 3.6, 30.76], [-0.17, 1.26, 29.52], [-0.17, 3.6, 28.26], [-0.17, 1.26, 26.97], [-0.17, 3.6, 25.69], [-0.17, 1.26, 24.4], [-0.17, 3.61, 23.1], [-0.18, 1.26, 21.83], [-0.15, 3.6, 20.62], [-4.69, -1.09, 30.76], [-4.69, 1.26, 29.52], [-4.69, -1.09, 28.26], [-4.69, 1.26, 26.97], [-4.69, -1.09, 25.69], [-4.69, 1.26, 24.4], [-4.7, -1.09, 23.1], [-4.69, 1.26, 21.82], [-4.65, -1.12, 20.63]], "largest_force_eV_per_A": 0.036}, "run_times": ["structure search with the learned potential PET-MAD and D3 (57 atoms): 123 s on 16 vCPUs (AMD EPYC).", "r²SCAN+rVV10 relaxation of a slab in our DFT code, 3 runs (27 to 57 atoms): 33 to 139 s each on 16 vCPUs (AMD EPYC).", "r²SCAN+rVV10 single point of a slab in our DFT code, 3 runs (27 to 57 atoms): 26 to 156 s each on 16 vCPUs (AMD EPYC)."]}